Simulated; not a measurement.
{"formula": "Cr3C2", "space_group": "Pnma", "property": "the elastic constants, and the bulk, shear and Young's moduli", "method": {"name": "small strains, starting from the crystal as relaxed in r²SCAN+D4", "program": "our DFT code", "run_in": "r²SCAN+D4", "as_run": ["Our DFT code strained the relaxed crystal, in r²SCAN+D4."], "in_general": "The cell is strained slightly along each independent direction, its atoms are relaxed, and the elastic constants are read from the stresses, in the ground state's own method and magnetic order. The moduli are Hill's means for a dense polycrystal at 0 K. They say how a perfect crystal gives at first, and nothing of when it yields or breaks. Our DFT code, VASP or ABINIT gives the forces and stresses, and our own scripts fit the constants to them. Outside our DFT code they also relax the atoms, and they correct VASP's stress for its cutoff."}, "notes": ["Our DFT code strained the relaxed crystal, in r²SCAN+D4."], "values": {"bulk_modulus_in_GPa": 241, "shear_modulus_in_GPa": 170, "Young's_modulus_in_GPa": 413}, "structure": {"cell": {"a": 5.523, "b": 2.789, "c": 11.463}, "sites": [["Cr", "4c", 0.022, 0.25, 0.0971], ["Cr", "4c", 0.1821, 0.25, 0.7269], ["Cr", "4c", 0.3677, 0.25, 0.9304], ["C", "4c", 0.0973, 0.25, 0.2941], ["C", "4c", 0.2347, 0.25, 0.5462]], "relaxed_in": "r²SCAN+D4", "starting_structure": "a measured one from the Crystallography Open Database"}, "notes_on_the_results": {"notes": ["Elastic constants in GPa (atoms relaxed under strains of about 2%, x along a and y in the plane of a and b): C₁₁ = 357, C₁₂ = 148, C₁₃ = 153, C₂₂ = 563, C₂₃ = 126, C₃₃ = 425, C₄₄ = 212, C₅₅ = 137, C₆₆ = 226.", "A polycrystal, by Hill's mean: bulk modulus 241 GPa, shear modulus 170 GPa, Young's modulus 413 GPa, Poisson's ratio 0.21.", "A scan of these strained cells with the program dftd4 found no sharp step in D4."]}, "run_times": {"this_calculation": ["Our DFT code, r²SCAN+D4 relaxation in a fixed cell for the elastic constants, 7 runs (20 atoms, 1,452 k-points, spin-polarised): from 12 min (4 steps) to 38 min (8 steps) on 16 vCPUs (AMD EPYC), summing to 3.4 h.", "dftd4, D4 dispersion coefficients under strain (20 atoms): 2 s on 4 vCPUs (Intel Xeon).", "Together these used 54 vCPU-hours."]}}